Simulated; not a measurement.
{"formula": "Zr4AuC2P", "space_group": "P-6m2", "property": "Bader charges", "method": {"name": "r²SCAN, with Bader's analysis of the density", "program": "our DFT code", "known_error": "In our tests on over 100 crystals, our DFT code's and VASP's mean charges of an element differed by 0.01 e in the median, and by about 0.3 e at most, in perchlorates, where our DFT code's match a calculation with all the electrons."}, "notes": ["Sites are numbered by element in the order of the structure's list, and are given only where an element's atoms differ by 0.05 e or more.", "A Bader charge is not an oxidation state: in a salt it's usually smaller, and in an alloy it also counts how the atoms share the space.", "Our own script averages the atoms' charges, and gives any maximum of the density on a bond between two like atoms of a non-metal or metalloid to those atoms.", "Electrons between the atoms, as in an electride, count as an atom's unless the density has a maximum there.", "The values leave out spin–orbit coupling."], "values": {"mean_charges_e": {"Zr": 1.81, "Au": -1.38, "C": -2.14, "P": -1.57}, "charges_of_unlike_sites_e": {"Zr1": 1.84, "Zr2": 1.78}, "mean_basin_volumes_Å3": {"Zr": 13.0, "Au": 27.0, "C": 15.3, "P": 21.8}}, "structure": {"cell": {"a": 3.417, "c": 12.987}, "sites": [["Zr", "2g", 0, 0, 0.3632], ["Zr", "2h", "1/3", "2/3", 0.1657], ["Au", "1a", 0, 0, 0], ["C", "2i", "2/3", "1/3", 0.2632], ["P", "1d", "1/3", "2/3", 0.5]], "relaxed_in": "r²SCAN", "starting_structure": "a calculated one from the Open Quantum Materials Database"}, "ground_state": {"method": "r²SCAN", "program": "our DFT code", "energy_above_hull_meV_per_atom": 52, "magnetic_order": "none"}, "run_times": {"this_property": ["Our DFT code, r²SCAN single point with Bader charges (8 atoms, 900 k-points): 32 s on 4 vCPUs (Intel Xeon)."]}}